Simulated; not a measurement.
{"formula": "MnFe3O5", "space_group": "Cmcm", "property": "lattice thermal conductivity", "of": {"temperature_K": 600}, "method": {"name": "the phonons' Boltzmann equation with three-phonon, four-phonon and isotope scattering but none by spins, and wave-like tunnelling between branches, on forces from r²SCAN+U", "program": "The DFT code, phono3py 4.13 and FourPhonon 1.3, with our own scripts for the force constants", "known_error": "In our test of r²SCAN near 300 K on 7 crystals with such strongly damped phonons, it was typically a factor of 1.4 from the measured value, and mostly too low. None of those was a metal or a magnet, or held hydrogen."}, "notes": ["The crystal is taken as perfectly ordered, and any mixing of its elements on one kind of site, as in a solid solution, would usually lower the conductivity, and greatly if their masses differ widely.", "The conductivity is a mean over directions, for the perfect lattice as it is at 0 K, whether or not that survives to this temperature.", "The force constants were fitted to the forces in 40 randomly displaced supercells, with Born charges found by perturbation theory with PBEsol+U, on the crystal as relaxed in that, with a U of 3.5 eV on Fe and 3.9 eV on Mn.", "The strongest bonds set the cubic forces' share, which says little of a loosely held atom.", "The carriers' medians are weighted by the heat that each mode carries, and that of the free path needn't be the product of the other two. These medians follow whichever modes still carry the heat, so more scattering can raise them.", "Branches are counted from the lowest at each wavevector.", "The phonons' mesh has 390 wavevectors, and a listed mode's share of the heat is that of all its equivalent wavevectors together. The modes nearest Γ also stand for the longer waves that the mesh misses, so their shares, and those of the lowest frequencies, depend on the mesh. The four-phonon rates are sampled at random, so the lifetime and share of a mode that is scattered mostly that way can be far off.", "Tunnelling between branches is in the conductivity, and is left out of the shares of the heat and of the medians.", "An element's sites are numbered in the order in which the structure lists them.", "The heat capacity and the diffusivity too are the vibrations' alone.", "Wavevectors q are in the reciprocal axes of the conventional cell.", "The remaining notes are on the crystal's structure and ground state.", "In our tests on oxides, the gap in r²SCAN with a U missed measured ones by 0.5 eV on average, and was about as often too wide as too narrow.", "r²SCAN+U can choose the wrong magnetic order, or give one to a crystal that really has none."], "caution": "Some of these results are doubtful; see the notes after them.", "structure": {"cell": {"a": 2.947, "b": 9.951, "c": 12.567}, "sites": [["Mn", "4c", 0, 0.4868, 0.25], ["Fe", "4a", 0, 0, 0], ["Fe", "8f", 0, 0.2622, 0.6127], ["O", "4c", 0, 0.8319, 0.25], ["O", "8f", 0, 0.0983, 0.1411], ["O", "8f", 0, 0.3501, 0.0475]], "relaxed_in": "r²SCAN+U (U = 1.7 eV on Mn and 2.5 eV on Fe)", "starting_structure": "a calculated one from the Open Quantum Materials Database"}, "values": {"conductivity_W_per_m_K": 2.8, "conductivity_by_axis_W_per_m_K": {"a": 3.6, "b": 2.5, "c": 2.2}, "isotopically_pure_conductivity_W_per_m_K": 2.8, "conductivity_in_100_nm_grains_W_per_m_K": 2.6, "conductivity_by_axis_within_one_100_nm_grain_W_per_m_K": {"a": 3.4, "b": 2.2, "c": 2.1}, "frequency_below_which_heat_is_carried_in_100_nm_grains_cm-1": {"50%": 100, "90%": 304}, "percent_of_heat_by_the_lowest_three_branches_in_100_nm_grains": 41, "lattice_thermal_diffusivity_mm2_per_s": 0.73, "isochoric_heat_capacity_MJ_per_m3_K": 3.82, "heat_carriers": {"median_free_path_nm": 5.4, "median_speed_km_per_s": 3.3, "median_lifetime_ps": 1.5, "percent_of_heat_capacity_that_carries_half_the_heat": 1.0}, "frequency_below_which_heat_is_carried_cm-1": {"50%": 88, "90%": 290}, "percent_of_heat_by_frequency_cm-1": {"0 to 50": 22, "50 to 100": 34, "100 to 150": 14, "150 to 200": 11, "200 to 250": 7, "250 to 300": 4, "300 to 350": 3, "350 to 400": 2, "over 400": 4}, "percent_of_heat_by_branch": {"1": 11, "2": 21, "3": 14, "4": 6, "5": 9, "6": 2, "7 to 54": 38}, "modes_that_carry_the_most_heat": [{"branch": 3, "at": "q = (0, 1/5, 0)", "equivalent_wavevectors": 2, "frequency_cm-1": 48, "speed_km_per_s": 7.1, "lifetime_ps": 9.8, "percent_of_heat": 4.1}, {"branch": 3, "at": "q = (1/13, 0, 0)", "equivalent_wavevectors": 2, "frequency_cm-1": 67, "speed_km_per_s": 7.5, "lifetime_ps": 5.2, "percent_of_heat": 3.5}, {"branch": 2, "at": "q = (1/13, 1/5, 0)", "equivalent_wavevectors": 4, "frequency_cm-1": 44, "speed_km_per_s": 4.2, "lifetime_ps": 9.6, "percent_of_heat": 3.1}, {"branch": 5, "at": "q = (0, 1/5, 1/3)", "equivalent_wavevectors": 4, "frequency_cm-1": 80, "speed_km_per_s": 6.3, "lifetime_ps": 3.9, "percent_of_heat": 3.0}, {"branch": 2, "at": "q = (0, 1/5, 0)", "equivalent_wavevectors": 2, "frequency_cm-1": 25, "speed_km_per_s": 3.5, "lifetime_ps": 29, "percent_of_heat": 3.0}, {"branch": 2, "at": "q = (0, 0, 1/3)", "equivalent_wavevectors": 2, "frequency_cm-1": 32, "speed_km_per_s": 3.6, "lifetime_ps": 14, "percent_of_heat": 2.4}, {"branch": 5, "at": "q = (1/13, 1/5, 1/3)", "equivalent_wavevectors": 8, "frequency_cm-1": 93, "speed_km_per_s": 5.9, "lifetime_ps": 1.6, "percent_of_heat": 2.0}, {"branch": 2, "at": "q = (1/13, 1/5, 1/3)", "equivalent_wavevectors": 8, "frequency_cm-1": 57, "speed_km_per_s": 3.7, "lifetime_ps": 4.0, "percent_of_heat": 2.0}], "heat_capacity_weighted_anharmonic_linewidth_percent_of_frequency": 7.5, "cubic_forces_at_classical_thermal_displacements_percent_of_harmonic": 23, "four_phonon_percent_of_heat_carrying_phonons_scattering": 17, "tunnelling_percent_of_conductivity": 30}, "ground_state": {"method": "r²SCAN+U", "program": "dft", "energy_above_hull_meV_per_atom": 52, "magnetic_order": "antiferromagnetic", "kind_of_order_is_decided_in_this_method": false}, "notes_on_the_results": {"notes": ["The forces are those of the antiferromagnetic state that was calculated, at 0 K. Its spins or orbitals then have less symmetry than the crystal, so the fit averages the force constants over their domains, and misses the harmonic forces by 0.5%. Heat that the spins carry is left out, and so is their scattering of phonons. That scattering would lower the lattice's part, above all where the spins are disordered. In our test at 300 K, MnF₂, MnO and MnTe, and NiO and Fe₂O₃ with a U, came out at 0.7 to 1.4 times their measured conductivities, but Cr₂O₃ at 3.4 times.", "The conductivity would be 15% higher without four-phonon scattering, and 1% lower in the relaxation-time approximation.", "Our own correction for the longest sound waves, which phono3py's mesh samples poorly, gives 9% of the conductivity.", "The grains' walls are taken to scatter every phonon. The conductivity in grains includes 0.84 W/(m K) of tunnelling, which was calculated again with the walls' scattering added to the modes' widths. The values by axis within one grain include tunnelling.", "Tunnelling isn't calculated again for the mean values without four-phonon scattering and with one isotope of each element, but is held at 0.84 W/(m K).", "By the fitted force constants, the lowest optical mode at Γ is 49 cm⁻¹, moving the atoms mostly along a, with 75% of its kinetic energy on Fe (50% on Fe2 and 24% on Fe1) and 25% on O (13% on O2 and 12% on O3); and the lowest mode of the waves that double the cell, at q = (0, 0, 1/2), is 33 cm⁻¹, moving the atoms mostly along a, with 61% of its kinetic energy on Fe (41% on Fe2 and 20% on Fe1), 26% on O (12% on O2 and 11% on O3) and 13% on Mn. Under 40 cm⁻¹ the fit can be off by tens of cm⁻¹, and can hide a weak instability. A mode can be low because its atoms are heavy, so these shares needn't show which atom is held most loosely.", "At 600 K its phonons are strongly damped. Heat then also shifts their frequencies, which is left out, and can change the value by a third or more.", "A separate calculation of its harmonic spectrum, by frozen waves, found no imaginary mode at its own wavevectors.", "The remaining notes are on the crystal's structure and ground state.", "The lowest calculated mixture of competing phases rests on the fitted energy of Fe, with which that metal's compounds are usually off by 0.1 eV for each of its atoms, and seldom by over 0.3. Alloys and other metal-rich compounds of Fe are left out in r²SCAN+U, and one of them might lower the mixture.", "The magnetic order is undecided, since the lowest states are too close to rank with confidence.", "The gap depends on the order: in r²SCAN+U and on the same k-points, another state, with a net moment of 1.0 μB per formula unit, has a gap that is 0.69 eV narrower.", "In its magnetic order, a distortion strains the crystal by up to 0.3% and shifts atoms by up to 0.04 Å, which is averaged out in the structure that is given."]}, "run_times": {"this_property": ["Drawing of randomly displaced supercells: 3 s on 4 vCPUs (Intel Xeon).", "r²SCAN+U single point, 35 runs (spin-polarised): from 1.9 min (108 atoms, 2×2×2 k-mesh) to 8.8 min (180 atoms, 8 k-points) on 16 vCPUs, summing to 2.5 h.", "r²SCAN+U single point, 7 runs (spin-polarised): from 7 s (108 atoms, 2×2×2 k-mesh) to 14 s (180 atoms, 8 k-points) on one H100 GPU, summing to 60 s.", "r²SCAN+U single point, 2 runs (108 atoms, spin-polarised): 6.1 min (2×2×2 k-mesh) and 8.9 min (8 k-points) on 4 vCPUs (Intel Xeon).", "PBEsol+U single point, 2 runs (36 atoms, 24 k-points, spin-polarised): 39 to 52 s each on 4 vCPUs.", "PBEsol+U single point (36 atoms, 126 k-points, spin-polarised): 27 s on 16 vCPUs (AMD EPYC).", "PBEsol+U search for the lowest filling of the orbitals (36 atoms, 10 k-points, spin-polarised, light settings): 2.9 min on 4 vCPUs (AMD EPYC).", "PBEsol+U relaxation (36 atoms, 24 k-points, spin-polarised, 7 steps): 27 s on 16 vCPUs (AMD EPYC).", "PBEsol+U single point with band energies, 3 runs (36 atoms, 126 k-points, spin-polarised): from 34 s (bands at 29 k-points) to 55 s (bands at 79 k-points) on 16 vCPUs (AMD EPYC), summing to 2.3 min.", "PBEsol+U DFPT permittivity and Born charges with their ground state (36 atoms, 72 k-points, 96-point k-mesh for the field's response in a reduced basis, spin-polarised): 15 min on 32 vCPUs (AMD EPYC).", "phono3py and FourPhonon, phonon Boltzmann transport with three-phonon scattering and randomly sampled four-phonon processes, after a fit of force constants to given forces (18 atoms, 390 three-phonon q-points): 4.1 min on 16 vCPUs (AMD EPYC).", "Together these used 50 vCPU-hours and 60 s of an H100."]}}